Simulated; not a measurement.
{"material": "amorphous In₅₅Sn₄₅ oxide", "family": "amorphous oxide semiconductors", "design": {"base": "Sn", "second": "In", "second_percent": 55, "third": null, "third_percent": 0, "fourth": null, "fourth_percent": 0}, "nominal_atomic_percent": {"In": 20.18, "O": 63.3, "Sn": 16.51}, "method": "One cell of this glass, which learned potentials quenched from the melt and DFT then relaxed. One cell's values scatter about the glass's. Springs kept the hot anions from pairing. So fast a quench leaves more disorder than a real glass has, and the composition may really crystallise or unmix. VASP then calculated the cells in r²SCAN+rVV10 at one k-point, without spin. A cell counts as relaxed if no force is over 0.15 eV/Å. A learned potential proposes how the ions follow a strain or a field, and directions in which it slides are pinned. That can leave one cell's modulus a fifth too high. The moduli are Voigt's averages, an upper bound. Neighbours are counted within 1.32 times the cation's usual distance to its three nearest anions, and their means are over the cations. The mean bond length averages each kind of bond's median. The formation energy is from the elements' crystals and molecules, whose runs had their own cutoff and k-meshes, with no correction. The electrons' responses are plain r²SCAN's. The spectrum is of independent electrons on a finer mesh, with the empty bands raised by HSE06's shift. Tauc's line is fitted where α is 30,000 to 200,000 per cm, and no gap is given where it ends well below the cells' lowest transitions. The index is at 633 nm, from ε∞ in a finite field, with that spectrum's dispersion.", "check_against_measurements": {"summary": "Against measurements on dense films and bulk glasses of oxides and oxynitrides, this method's mean error, and its root-mean-square error in a change, were: density 1% low and 5% (45 cases); Young's modulus 18% low and 21% (29 cases); index 1% high and 3% (34 cases); dielectric constant κ 3% low and 37% (76 cases); Tauc gap 13% low and 23% (31 cases, and 1 with no value). Over amorphous materials of all sorts, they were 1% high and 2% for 50 bond lengths, and 1% high and 13% for 53 coordination numbers. No formation energy or thermal conductivity was compared.", "properties": {"density": {"bar": "met", "least_change_taken_as_resolved": "12%"}, "Young's modulus": {"bar": "missed, with an error in a change of 21% (23% among films), against a bar of 11% and 64% for predicting no change", "least_change_taken_as_resolved": "26%"}, "refractive index": {"bar": "missed, with an error in a change of 4.1% among films, against a bar of 3.5% and 19% for predicting no change", "least_change_taken_as_resolved": "7%"}, "dielectric constant κ": {"bar": "missed, with an error in a change of 37% (45% among films), against a bar of 15% and 90% for predicting no change", "least_change_taken_as_resolved": "57%"}, "mean bond length": {"bar": "missed, with an error in a change of 2.7% among films, against a bar of 2% and 22% for predicting no change", "least_change_taken_as_resolved": "4%"}, "mean coordination number": {"bar": "missed, with an error in a change of 13% (15% among films), against a bar of 10% and 69% for predicting no change", "least_change_taken_as_resolved": "17%"}}}, "atoms_in_the_cell": {"In": 20, "O": 62, "Sn": 16}, "density_g_per_cm3": 6.938, "youngs_modulus_gpa": 140.996, "mean_coordination": 5.972, "mean_bond_length_angstrom": 2.131, "formation_energy_ev_per_atom": -1.812, "static_dielectric_constant": 14.841, "bulk_modulus_gpa": 113.554, "shear_modulus_gpa": 54.521, "hse06_gap_between_levels_at_gamma_ev": 2.14, "failures": [], "structure_from_the_learned_potential": {"cubic_cell_side_angstrom": 10.77, "positions_angstrom": {"In": [[7.858, 7.331, 9.306], [9.657, 2.889, 5.42], [7.975, 5.987, 6.285], [10.487, 0.416, 3.365], [5.18, 8.521, 8.074], [9.789, 4.313, 8.496], [4.261, 6.083, 5.344], [10.145, 6.01, 0.712], [1.564, 9.028, 1.102], [2.198, 4.375, 10.505], [2.172, 6.474, 3.007], [9.929, 8.081, 3.515], [1.936, 2.446, 7.721], [4.742, 3.723, 2.769], [7.427, 3.968, 0.428], [0.231, 3.547, 2.782], [7.904, 1.047, 8.476], [8.981, 9.639, 0.389], [4.739, 0.679, 6.429], [1.991, 8.529, 5.955]], "O": [[9.413, 9.908, 4.879], [6.621, 9.915, 3.994], [8.229, 7.531, 4.763], [8.311, 3.877, 6.711], [2.369, 5.222, 4.71], [3.57, 2.681, 0.289], [8.557, 10.028, 7.462], [1.096, 0.517, 8.064], [3.132, 2.362, 3.024], [8.782, 6.913, 2.148], [3.468, 3.83, 8.541], [1.201, 4.864, 1.559], [0.648, 2.094, 4.324], [8.528, 5.475, 10.014], [3.34, 8.09, 1.833], [6.259, 1.053, 9.975], [3.538, 5.948, 10.245], [4.866, 4.161, 4.793], [4.24, 6.847, 7.298], [10.234, 9.644, 2.019], [0.784, 3.018, 9.568], [0.485, 3.793, 6.908], [3.138, 1.991, 6.038], [1.127, 10.452, 5.314], [9.547, 0.443, 9.98], [5.815, 4.068, 9.853], [8.625, 2.841, 9.545], [3.352, 9.51, 7.251], [4.43, 9.478, 9.811], [1.725, 8.476, 9.752], [9.84, 6.136, 7.324], [6.374, 5.51, 1.567], [8.878, 1.777, 3.63], [9.778, 7.903, 10.066], [7.228, 7.668, 7.306], [0.58, 1.814, 1.554], [10.266, 4.666, 4.412], [2.002, 0.037, 0.051], [3.617, 1.124, 8.517], [5.618, 7.245, 4.08], [0.626, 7.299, 4.702], [6.03, 5.086, 7.065], [6.278, 1.733, 4.925], [9.45, 3.735, 1.187], [1.896, 10.668, 2.769], [7.302, 9.233, 10.019], [1.728, 6.618, 7.187], [6.024, 2.139, 7.535], [6.035, 9.948, 6.839], [4.595, 0.054, 1.806], [7.491, 0.026, 1.499], [0.289, 8.76, 7.262], [7.412, 4.903, 4.52], [0.624, 7.367, 1.907], [3.282, 7.88, 4.465], [5.786, 6.943, 9.69], [9.515, 1.557, 6.962], [5.862, 8.369, 1.606], [4.032, 10.554, 4.577], [0.529, 5.615, 9.699], [6.395, 2.691, 2.036], [3.873, 5.5, 2.201]], "Sn": [[7.03, 1.068, 3.165], [2.576, 10.178, 8.983], [4.697, 9.038, 3.339], [7.613, 9.268, 5.774], [4.78, 5.441, 8.649], [4.866, 2.385, 9.382], [0.719, 5.547, 5.827], [7.186, 6.393, 3.21], [10.183, 2.147, 10.731], [6.396, 3.473, 5.923], [0.484, 7.337, 8.637], [4.769, 6.78, 0.862], [2.44, 1.029, 4.465], [2.832, 1.18, 1.431], [5.862, 10.136, 0.357], [10.422, 10.562, 6.795]]}}, "structure_relaxed_by_dft": {"cubic_cell_side_angstrom": 10.748, "positions_angstrom": {"In": [[7.856, 7.313, 9.255], [9.619, 2.881, 5.407], [7.958, 5.971, 6.249], [10.464, 0.418, 3.356], [5.185, 8.523, 8.069], [9.75, 4.294, 8.479], [4.24, 6.067, 5.337], [10.123, 5.995, 0.706], [1.56, 9.014, 1.097], [2.2, 4.369, 10.48], [2.174, 6.453, 2.984], [9.915, 8.067, 3.5], [1.921, 2.453, 7.709], [4.734, 3.712, 2.771], [7.415, 3.955, 0.422], [0.244, 3.549, 2.78], [7.879, 1.001, 8.468], [8.962, 9.596, 0.389], [4.719, 0.676, 6.429], [2.005, 8.514, 5.942]], "O": [[9.389, 9.892, 4.866], [6.6, 9.891, 4.002], [8.218, 7.512, 4.741], [8.284, 3.871, 6.706], [2.347, 5.193, 4.688], [3.574, 2.681, 0.296], [8.57, 9.96, 7.465], [1.09, 0.525, 8.048], [3.126, 2.357, 3.024], [8.763, 6.909, 2.124], [3.45, 3.836, 8.52], [1.218, 4.858, 1.559], [0.638, 2.1, 4.322], [8.507, 5.459, 9.984], [3.347, 8.083, 1.81], [6.243, 1.054, 9.965], [3.524, 5.957, 10.221], [4.836, 4.142, 4.799], [4.23, 6.86, 7.278], [10.221, 9.628, 2.01], [0.783, 3.0, 9.556], [0.46, 3.784, 6.89], [3.123, 1.995, 6.035], [1.124, 10.431, 5.299], [9.542, 0.416, 9.96], [5.798, 4.076, 9.83], [8.594, 2.812, 9.533], [3.365, 9.509, 7.235], [4.414, 9.46, 9.807], [1.727, 8.455, 9.738], [9.807, 6.141, 7.318], [6.375, 5.511, 1.538], [8.847, 1.766, 3.625], [9.765, 7.876, 10.052], [7.197, 7.651, 7.261], [0.587, 1.811, 1.557], [10.219, 4.669, 4.399], [1.991, 0.05, 0.047], [3.603, 1.127, 8.513], [5.611, 7.229, 4.079], [0.616, 7.292, 4.704], [6.011, 5.082, 7.054], [6.254, 1.727, 4.915], [9.438, 3.73, 1.193], [1.9, 10.636, 2.765], [7.284, 9.218, 9.972], [1.736, 6.58, 7.173], [6.003, 2.142, 7.528], [6.062, 9.972, 6.862], [4.596, 0.057, 1.819], [7.491, 0.02, 1.497], [0.33, 8.752, 7.267], [7.385, 4.874, 4.487], [0.622, 7.349, 1.898], [3.271, 7.86, 4.438], [5.787, 6.936, 9.666], [9.463, 1.543, 6.95], [5.873, 8.355, 1.606], [4.015, 10.526, 4.584], [0.53, 5.588, 9.678], [6.384, 2.684, 2.027], [3.885, 5.493, 2.197]], "Sn": [[7.002, 1.062, 3.156], [2.565, 10.16, 8.965], [4.689, 9.025, 3.333], [7.602, 9.247, 5.768], [4.76, 5.447, 8.627], [4.859, 2.39, 9.361], [0.704, 5.537, 5.808], [7.17, 6.38, 3.19], [10.162, 2.126, 10.709], [6.37, 3.463, 5.921], [0.493, 7.311, 8.621], [4.774, 6.773, 0.85], [2.432, 1.033, 4.459], [2.827, 1.18, 1.43], [5.855, 10.114, 0.358], [10.407, 10.541, 6.781]]}}, "run_times": ["melt and quench on the learned potential PET-MAD-S 1.6, 6 runs (98 to 101 atoms): 7,139 to 14,833 s each on 4 vCPUs (Intel Xeon).", "r²SCAN+rVV10 relaxation in VASP, 6 runs (98 to 101 atoms): 444 to 2,503 s each on 16 vCPUs (AMD EPYC, Intel Xeon).", "r²SCAN response to a field in VASP, 4 runs (98 to 101 atoms): 1,513 to 1,940 s each on 16 vCPUs (AMD EPYC, Intel Xeon).", "r²SCAN+rVV10 force constants in VASP, 4 runs (98 to 101 atoms): 874 to 1,874 s each on 16 vCPUs (AMD EPYC, Intel Xeon).", "r²SCAN+rVV10 elastic constants in VASP, 6 runs (98 to 101 atoms): 1,418 to 2,085 s each on 16 vCPUs (AMD EPYC, Intel Xeon).", "HSE06 levels in VASP, 4 runs (98 to 101 atoms): 258 to 324 s each on 16 vCPUs (AMD EPYC, Intel Xeon).", "r²SCAN optical spectrum in VASP, 4 runs (98 to 101 atoms): 1,224 to 2,205 s each on 16 vCPUs (AMD EPYC, Intel Xeon)."]}